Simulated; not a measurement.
{"formula": "MoO3", "space_group": "Pnma", "property": "point defect", "of": {"defect": "F on O's site", "site": ["O", "4c", 0.0889, 0.25, 0.5206]}, "method": {"name": "HSE06 supercell at one k-point, with the atoms relaxed from where r²SCAN+rVV10 left them after a search in PBEsol, and corrected for its size, with r²SCAN+rVV10's changes of energy in a larger supercell of 256 atoms", "program": "VASP 6.6.1, with our DFT code for the band gap and the permittivities, our DFT code for the search for higher spins, and pydefect 0.10.1 for the correction", "known_error": "Twenty donors' levels were 0.13 eV from measured ones on average, but the eight deeper than 0.1 eV were 0.3 off and the worst 1.2; those tests had no larger supercell and no relaxation in the hybrid."}, "notes": ["Only the nearest neighbours are listed, so longer bonds may be left out. An element's sites are numbered in the order in which the structure lists them.", "In such a compound of Mo, HSE06's gap may be too wide as well as too narrow, and the levels' depths err with it.", "The remaining notes are on the crystal's structure and ground state.", "A real form can lie above another if it is made at high pressure or temperature. DFT can also misrank two forms, as r²SCAN puts rutile above anatase, and hcp Co above bcc.", "The gap in r²SCAN+rVV10 is typically 20 to 30% too narrow, by our tests."], "caution": "Some of these results are doubtful; see the notes after them.", "structure": {"cell": {"a": 13.767, "b": 3.677, "c": 3.906}, "sites": [["Mo", "4c", 0.105, 0.25, 0.0779], ["O", "4c", 0.0889, 0.25, 0.5206], ["O", "4c", 0.2256, 0.25, 0.0345], ["O", "4c", 0.4338, 0.25, 0.4999]], "relaxed_in": "r²SCAN+rVV10", "starting_structure": "a measured one from the Crystallography Open Database"}, "values": {"host_band_gap_eV": 3.54, "stable_charges": [1, 0, -1], "further_charges_may_be_stable": true, "transition_levels": [{"charges": "+1/0", "above_valence_band_eV": 2.36, "below_conduction_band_eV": 1.18}, {"charges": "0/-1", "above_valence_band_eV": 3.14, "below_conduction_band_eV": 0.41}], "capture_of_a_carrier": {"charge_before": 0, "captures": "hole", "zero_phonon_line_eV": 2.36, "relaxation_energy_eV": 0.57, "mean_phonon_energy_meV": 91, "huang_rhys_factor": null, "classical_barrier_to_nonradiative_capture_eV": null, "emission_peak_if_radiative_eV": 1.79, "emission_width_at_300_K_eV": 0.55}}, "ground_state": {"method": "r²SCAN+rVV10", "program": "our DFT code", "energy_above_hull_meV_per_atom": 24, "magnetic_order": "none"}, "notes_on_the_results": {"notes": ["Charges from +1 to −1 were calculated, in a supercell of 128 atoms whose images lie 10.7 Å apart. There, at one mean-value k-point, away from Γ, VASP relaxed 23 defect structures with PBEsol, and then, with r²SCAN+rVV10, the best at each charge that the defect held. A relaxation stops, often at its first step in the second functional, once it is predicted to gain under 4 meV more in the first or 8 meV in the second, and that gain is counted. One that runs out of steps may have up to 50 meV left. The size correction (after Kumagai and Oba) uses a static permittivity of 7 to 29 by axis. Each of three sites of O had its own search through the charges. The numbers here are for the site O1, on which the defect costs least in r²SCAN+rVV10, to within 0.05 eV, at a charge of 0.", "VASP then relaxed the perfect cell and four of the defect's structures in HSE06, on the same lattice but without dispersion forces. The perfect cell's atoms moved by up to 0.06 Å, which gained 0.97 eV, and the defect's structures were given the same moves beforehand. The valence-band top is the perfect cell's highest level, moved by r²SCAN's step from its k-point to the true top. The gap of 3.54 eV is HSE06's by our DFT code on r²SCAN's structure, plus the 0.27 eV by which relaxing widened it at the cell's k-point.", "With r²SCAN+rVV10, VASP also relaxed the states that are stable or nearly so in a larger supercell, of 256 atoms whose images lie 15.6 Å apart, and corrected them likewise. That changed their energies by −0.02 eV at +1 and +0.07 eV at 0. HSE06 wasn't run in that cell, and its energies at those charges are given the same changes.", "As the Fermi level rises through the gap, the defect's charge goes from +1 to 0, then −1. (+1/0) lies 2.36 eV above the valence-band top and 1.18 eV below the conduction-band bottom. (0/−1) lies 3.14 eV above the valence-band top and 0.41 eV below the conduction-band bottom.", "Counting from the valence-band top, the study from r²SCAN+rVV10's energies, in HSE06's gap of 3.27 eV on r²SCAN's structure, has (+1/0) at 2.04 eV. That study's energy at a charge of 0 isn't plain r²SCAN's, whose self-interaction tends to spread a carrier. The trapped electron's energy is taken from its orbital, as calculated in the same structure without that carrier. Not all of that study's levels are settled.", "At a charge of +1, it has 2 Mo at 1.96 to 2.31 Å, where O had 2 Mo at 1.72 to 2.21 Å. At a charge of 0, with one unpaired electron and 52% of the atoms' spin on one Mo, it has 2 Mo at 2.04 to 2.27 Å, where O had 2 Mo at 1.72 to 2.21 Å. At a charge of −1, it has 2 Mo at 2.11 to 2.24 Å, where O had 2 Mo at 1.72 to 2.21 Å.", "Where a closed shell's last filled and first empty orbitals lay close in energy and were at least partly localised, our DFT code relaxed it in r²SCAN+rVV10 both without spin and as a triplet, in the first supercell. For the charge of −1, where they lay 0.28 eV apart, the triplet puts an electron into the conduction band, and so isn't counted as a state of the defect; its total energy is 0.32 eV higher than the closed shell's. Our DFT code then ran HSE06 on both spins, each held at its own structure in r²SCAN+rVV10. In HSE06 the triplet at −1 is 0.31 eV higher than the closed shell. At the closed shell's structure instead, the triplet lies 0.56 eV higher than the closed shell. The spins' order may differ in the larger supercell, where they weren't compared. No state with opposed spins and no net moment was sought.", "The defect's own relaxation in HSE06 gained 0.02 eV at +1, 0.05 eV at 0 and 0.09 eV at −1. With self-interaction taken out, the study in r²SCAN traps an electron 1.23 eV from the conduction-band bottom, at a charge of 0. Methods can differ by half an eV or more on such a carrier, even on one structure.", "At a charge of 0 the defect can capture a hole from the valence-band top, which frees 2.36 eV. The atoms then move, by 1.7 amu^½ Å in mass-weighted distance, and give 0.57 eV to phonons, so the emission peaks at 1.79 eV. Of that relaxation, 0.13 eV is the correction for the cell's size, mostly for the ions' polarisation beyond it. The motion and its forces are only those within the cell. By the forces that set off that motion, the phonons' mean energy is 91 meV. That makes the band 0.54 eV wide at half its height in the cold, and 0.55 eV at 300 K. The classical barrier to capture and the Huang–Rhys factor are too sensitive to the small forces that were left on the initial structure to be given. Any error in HSE06's gap passes into these energies. Stiff modes rule the phonons' mean energy, so a Huang–Rhys factor made from it would be a lower bound. In our one test, HSE06 put the emission of C in GaN 0.6 eV too low.", "At a charge of −1 the extra electrons spread widely from each of the search's usual starting structures that settled in PBEsol, whose conduction band lies too low. So three distorted starting structures were relaxed again at a k-point where that band lies 0.24 eV higher. None gave a settled structure with those electrons localised in the gap. A DX centre isn't ruled out.", "The levels on the other sites are only for information, and are from r²SCAN+rVV10's energies in the first supercell, counted from HSE06's valence-band top. On O2 it costs 0.35 eV more in mid-gap, and has (+1/0) at 2.15 eV. On O3 it costs 0.63 eV more in mid-gap, and has (+1/0) at 2.59 eV.", "No starting structure put a second electron into the first one's distortion, so a state with two may lie lower than any here, which would deepen its level or add one.", "The remaining notes are on the crystal's structure and ground state.", "The crystal lies 24 meV per atom above another structure of this formula, in space group P2_1/c."]}, "run_times": {"this_property": ["Our DFT code, r²SCAN single point, 2 runs (16 atoms): 12 s (50 k-points) and 14 s (196 k-points) on 4 vCPUs (Intel Xeon).", "Our DFT code, r²SCAN single point with band energies, 3 runs (16 atoms): from 7 s (50 k-points, bands at 8 k-points) to 12 s (120 k-points, bands at 4 k-points) on 4 vCPUs, summing to 29 s.", "Our DFT code, HSE06 single point with band energies (16 atoms, 50 k-points, bands at 5 k-points): 41 s on 16 vCPUs (AMD EPYC).", "Our DFT code, r²SCAN DFPT Γ-point phonons, permittivity and Born charges with their ground state (16 atoms, 50 k-points, further k-points of its own for the field's response): 2.6 min on 4 vCPUs (Intel Xeon Platinum 8488C).", "pydefect, finite-size charge corrections, 50 runs: 2 to 9 s each on 4 vCPUs, summing to 3.1 min.", "Our DFT code, r²SCAN+rVV10 relaxation of a supercell's atoms, to compare its spins (128 atoms, 1 k-point, 2 steps): 4.5 min on 4 vCPUs (Intel Xeon).", "Our DFT code, r²SCAN+rVV10 relaxation of a supercell's atoms, to compare its spins (128 atoms, 1 k-point, spin-polarised, 5 steps): 11 min on 16 vCPUs (Intel Xeon).", "Our DFT code, HSE06 single point of a supercell, to compare its spins, 3 runs (128 atoms, 1 k-point): from 6.0 min to 62 min (spin-polarised) on 4 vCPUs (Intel Xeon), summing to 1.7 h.", "Its runs, timed or not, include those on the perfect crystal, and the semilocal search for the defect's structures."]}}